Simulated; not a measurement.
{"formula": "CaMg(AsO4)F", "space_group": "C2/c", "property": "Seebeck coefficient against doping and temperature", "of": {"carriers": "electrons"}, "method": {"name": "Boltzmann equation at a constant relaxation time, on r²SCAN's bands with spin–orbit coupling", "program": "The DFT code and BoltzTraP2 26.3.1", "known_error": "In our only tests with gaps over 1 eV in r²SCAN, on three oxides and TiCoSb, whose gaps reach 2.2 eV, it fell short of all 14 measured coefficients, typically by a third."}, "notes": ["BoltzTraP2 interpolated the bands from 165 k-points that symmetry leaves distinct, and misses further points near the edges by about 1 meV.", "Each mass is that of one parabolic band with as many electrons and the same conductivity or Seebeck coefficient.", "The values without an axis are for grains of all orientations side by side. In so low a symmetry the axes are the conductivity's principal ones, which are found anew at each doping and temperature.", "While one sign of carrier conducts, the coefficient depends on how the relaxation time changes with energy, and not on its length. The second set of values has scattering in proportion to the density of states, which in doped crystals missed measurements by more, nearly always falling short, and sometimes had the wrong sign.", "The highest power factor is sought among the dopings of 10¹⁷ to 10²¹ per cm³ that give the coefficient the carriers' own sign, and leave the Fermi level within 0.5 eV of the gap.", "Doping only moves the Fermi level in the static crystal's bands, which is crude at 10²¹ per cm³. Phonon drag and polarons are left out, and whether the crystal can be so doped or so heated isn't calculated.", "The remaining notes are on the crystal's structure and ground state.", "The gap in r²SCAN is typically 20 to 30% too narrow, by our tests."], "caution": "Some of these results are doubtful; see the notes after them.", "values": {"net_doping_per_cm3": [1e+18, 1e+19, 1e+20, 1e+21], "seebeck_coefficient_microvolt_per_K": {"300 K": [-402, -212, -68, null], "600 K": [-493, -298, -124, null], "900 K": [-547, -350, -167, null]}, "seebeck_coefficient_with_scattering_by_density_of_states_microvolt_per_K": {"300 K": [-352, -168, -43, null], "600 K": [-443, -249, -85, null], "900 K": [-494, -298, -120, null]}, "seebeck_coefficient_by_axis_microvolt_per_K": {"best conducting": {"300 K": [-403, -212, -68, null], "600 K": [-493, -298, -124, null], "900 K": [-547, -350, -167, null]}, "second": {"300 K": [-402, -212, -68, null], "600 K": [-493, -298, -124, null], "900 K": [-547, -350, -167, null]}, "third": {"300 K": [-402, -212, -68, null], "600 K": [-493, -297, -124, null], "900 K": [-546, -350, -166, null]}}, "conductivity_over_relaxation_time_1e18_per_ohm_m_s": {"300 K": [0.056, 0.56, 5.3, null], "600 K": [0.054, 0.54, 5.1, null], "900 K": [0.052, 0.52, 5.0, null]}, "conductivity_over_relaxation_time_by_axis_1e18_per_ohm_m_s": {"best conducting": {"300 K": [0.06, 0.59, 5.6, null], "600 K": [0.057, 0.57, 5.5, null], "900 K": [0.055, 0.55, 5.3, null]}, "second": {"300 K": [0.057, 0.56, 5.4, null], "600 K": [0.055, 0.55, 5.2, null], "900 K": [0.053, 0.53, 5.1, null]}, "third": {"300 K": [0.051, 0.51, 4.8, null], "600 K": [0.049, 0.49, 4.7, null], "900 K": [0.047, 0.47, 4.5, null]}}, "fermi_level_above_the_conduction_band_bottom_eV": {"300 K": [-0.06, 0.01, 0.15, null], "600 K": [-0.17, -0.04, 0.13, null], "900 K": [-0.3, -0.12, 0.11, null]}, "conductivity_mass_in_electron_masses": {"300 K": [0.5, 0.51, 0.54, null], "600 K": [0.52, 0.53, 0.55, null], "900 K": [0.54, 0.55, 0.57, null]}, "seebeck_mass_in_electron_masses": {"300 K": [0.49, 0.49, 0.5, null], "600 K": [0.5, 0.5, 0.51, null], "900 K": [0.51, 0.51, 0.51, null]}, "highest_power_factor_over_relaxation_time_1e10_W_per_m_K2_s": {"300 K": 2.9, "600 K": 7.9, "900 K": 14}, "doping_at_that_power_factor_per_cm3": {"300 K": 3e+19, "600 K": 8e+19, "900 K": 2e+20}, "seebeck_coefficient_at_that_power_factor_microvolt_per_K": {"300 K": -129, "600 K": -136, "900 K": -138}, "gap_of_these_bands_eV": 5.11}, "structure": {"cell": {"a": 6.698, "b": 8.944, "c": 7.066, "beta": 113.42}, "sites": [["Ca", "4e", 0, 0.3322, 0.25], ["Mg", "4a", 0, 0, 0], ["As", "4e", 0, 0.6787, 0.25], ["O", "8f", 0.1133, 0.2152, 0.6203], ["O", "8f", 0.179, 0.438, 0.9231], ["F", "4e", 0, 0.0818, 0.25]], "relaxed_in": "r²SCAN", "starting_structure": "a calculated one from the Materials Project"}, "ground_state": {"method": "r²SCAN", "program": "dft", "energy_above_hull_meV_per_atom": 0, "magnetic_order": "none"}, "notes_on_the_results": {"notes": ["The bands have a gap of 5.11 eV, against a gap of 5.11 eV without spin–orbit coupling.", "Within 0.3 eV of their bottom, the conduction bands have minima at Γ (one valley).", "A null Seebeck coefficient at one doping is where the Fermi level would lie over 0.5 eV beyond the gap, which wasn't calculated.", "The remaining notes are on the crystal's structure and ground state.", "The crystal's relaxation began in space group Cc with 16 atoms in the primitive cell, and ended within 0.03 Å of the higher symmetry of space group C2/c."]}, "run_times": {"this_property": ["r²SCAN+SOC single point with band energies, 3 runs (16 atoms, 48 k-points): from 17 s (bands at 40 k-points) to 32 s (bands at 72 k-points) on 16 vCPUs (AMD EPYC), summing to 76 s.", "BoltzTraP2, band interpolation and Boltzmann transport (16 atoms, 11 bands, 165 irreducible k-points): 8 s on 4 vCPUs (AMD EPYC).", "BoltzTraP2, band interpolation and search for valleys (16 atoms, 11 bands, 165 irreducible k-points): 2 s on 4 vCPUs (AMD EPYC).", "Together these used 21 vCPU-minutes."]}}